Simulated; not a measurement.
{"formula": "Be2SnGeP4", "space_group": "I-4", "property": "Bader charges", "method": {"name": "r²SCAN, with Bader's analysis of the density", "program": "our DFT code", "known_error": "In our tests on over 100 crystals, our DFT code's and VASP's mean charges of an element differed by 0.01 e in the median, and by about 0.3 e at most, in perchlorates, where our DFT code's match a calculation with all the electrons."}, "notes": ["A Bader charge is not an oxidation state: in a salt it's usually smaller, and in an alloy it also counts how the atoms share the space.", "Our own script averages the atoms' charges, and gives any maximum of the density on a bond between two like atoms of a non-metal or metalloid to those atoms.", "The values leave out spin–orbit coupling.", "The remaining notes are on the crystal's structure and ground state.", "The gap in r²SCAN is typically 20 to 30% too narrow, by our tests."], "structure": {"cell": {"a": 5.297, "c": 10.645}, "sites": [["Be", "2a", 0, 0, 0], ["Be", "2c", 0, 0.5, 0.25], ["Sn", "2b", 0, 0, 0.5], ["Ge", "2d", 0, 0.5, 0.75], ["P", "8g", 0.2121, 0.2351, 0.1302]], "relaxed_in": "r²SCAN", "starting_structure": "a calculated one from the Open Quantum Materials Database"}, "values": {"mean_charges_e": {"Be": 1.6, "Sn": 1.02, "Ge": 0.75, "P": -1.24}, "mean_basin_volumes_Å3": {"Be": 2.3, "Sn": 20.7, "Ge": 16.4, "P": 26.9}}, "ground_state": {"method": "r²SCAN", "program": "our DFT code", "energy_above_hull_meV_per_atom": 14, "magnetic_order": "none"}, "run_times": {"this_property": ["Our DFT code, r²SCAN single point with Bader charges (8 atoms, 245 k-points): 15 s on 4 vCPUs (Intel Xeon)."]}}